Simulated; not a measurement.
{"formula": "TlPrMo2O8", "space_group": "Pbcn", "property": "Bader charges", "method": {"name": "r²SCAN, with Bader's analysis of the density", "program": "our DFT code", "known_error": "In our tests on ten compounds of lanthanides with 4f in the core, our DFT code's charge on the lanthanide was 0.03 to 0.08 e higher than VASP's, and no other element's differed by more."}, "notes": ["Sites are numbered by element in the order of the structure's list, and are given only where an element's atoms differ by 0.05 e or more.", "A Bader charge is not an oxidation state: in a salt it's usually smaller, and in an alloy it also counts how the atoms share the space.", "Our own script averages the atoms' charges, and gives any maximum of the density on a bond between two like atoms of a non-metal or metalloid to those atoms.", "The values leave out spin–orbit coupling.", "The remaining notes are on the crystal's structure and ground state.", "Pr is calculated as trivalent, with its 4f electrons held in the core, so their moment and levels are left out. Its PAW file is pslibrary's, regenerated with an added f projector that was set by agreement with VASP.", "Pr's filled 4f level can really lie above the anions' bands, and narrow the gap greatly.", "The gap in r²SCAN is usually too narrow, unless a real 4f level lies inside it.", "The ground state's values with spin–orbit coupling are our DFT code's without it, plus the changes that VASP finds in r²SCAN, since our DFT code can't add it with our PAW files that hold 4f electrons in the core."], "structure": {"cell": {"a": 5.204, "b": 18.63, "c": 8.302}, "sites": [["Tl", "4c", 0, 0.2323, 0.25], ["Pr", "4c", 0, 0.9915, 0.25], ["Mo", "8d", 0.0167, 0.3966, 0.5209], ["O", "8d", 0.1096, 0.3109, 0.9702], ["O", "8d", 0.2148, 0.3977, 0.3486], ["O", "8d", 0.2338, 0.407, 0.6866], ["O", "8d", 0.2447, 0.4618, 0.001]], "relaxed_in": "r²SCAN", "starting_structure": "a calculated one from the Materials Project"}, "values": {"mean_charges_e": {"Tl": 0.88, "Pr": 2.34, "Mo": 2.73, "O": -1.08}, "charges_of_unlike_sites_e": {"O1": -0.96, "O2": -1.06, "O3": -1.12, "O4": -1.2}, "mean_basin_volumes_Å3": {"Tl": 30.6, "Pr": 16.8, "Mo": 10.2, "O": 16.1}}, "ground_state": {"method": "r²SCAN", "program": "our DFT code", "energy_above_hull_meV_per_atom": 0, "magnetic_order_without_4f_moments": "none"}, "notes_on_the_results": {"notes": ["The basins leave out 2% of the cell, where the density is under 0.001 electrons per bohr³."]}, "run_times": {"this_property": ["Our DFT code, r²SCAN single point with Bader charges (48 atoms, 48 k-points): 47 s on 16 vCPUs (AMD EPYC)."]}}